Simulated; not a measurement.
{"material": "amorphous SiO₂/largely crystalline HfO₂ with an oxide layer of 50% In and 50% Nb", "family": "dipole layers between amorphous silica and largely crystalline hafnia", "design": {"dopant": "Nb", "codopant": "In", "share": 50}, "added_cations_1e14_per_cm2": {"In": 3.63, "Nb": 3.63}, "method": "Learned potentials made this structure. NEP89 quenched the two films, and PET-MAD relaxed them, and then, with every mass set to 25 u, melted the middle of the stack at 5000 K, held it at 3200 K for 4.5 ps, cooled it to 1400 K in 9 ps and then to 100 K, and relaxed it. r²SCAN at 500 eV (PAW, Γ point, dipole correction) then relaxed it for up to 12 steps, towards 0.12 eV/Å. Atoms tagged 0 stayed where the potentials put them, and those tagged 2 moved as one body. The undoped stacks' and crystalline oxides' values were calculated beforehand in the DFT code, with the same PAW files. A threshold shift is the vacuum step of a blank, which is the same stack with a layer of HfO₂, less this stack's.", "check_against_measurements": "This method missed its check: for six elements, differences between mean shifts were 0.32 V off, where 0.25 was allowed and predicting no change gives 0.44. That supports a large change's direction, and not its size. The other quantities are unchecked. No measured shift was compared for In. No measured shift was compared for Nb.", "limits": "There is no silicon channel, gate metal or fixed charge, and the layer was put at the interface by hand. The potentials have no explicit long-range electrostatics. PET-MAD's energies favour large dipoles more than r²SCAN's do, so it probably exaggerates differences between layers. The slab's free faces can set its gap. The melt's height is fixed by an assumed volume for each oxide, which the added thickness mostly repeats.", "note": "This is one small glass. Its step scatters from glass to glass by 0.6 to 1.2 V, depending on the layer, so only the mean of many is a prediction. A state's shares are as the DFT code divides it among the atoms, and another division would give other shares.", "zero_of_the_shifts": "The blank only adds HfO₂ to HfO₂, which should shift nothing, yet its vacuum step lies 0.26 ± 0.05 V from that of the stack with no layer, for an unknown cause. So the zero of these shifts is unsure by about that much, and those from the blank were mostly more negative than the measured ones. This layer's mean shift is negative from the blank and positive from the stack with no layer, so the calculation doesn't show which way it moves a threshold.", "threshold_shift_of_all_cells_V": {"mean": -0.036, "standard_error": 0.068, "cells": 126, "mean_from_the_stack_with_no_layer": 0.229}, "r2SCAN": {"vacuum_step_hafnia_less_silica_eV": -0.824, "slab_gap_eV": 2.524, "highest_filled_state_shares": {"O": 0.96, "Si": 0.0, "Hf": 0.04, "In": 0.0, "Nb": 0.0}, "lowest_empty_state_shares": {"O": 0.34, "Si": 0.01, "Hf": 0.02, "In": 0.12, "Nb": 0.51}, "threshold_shift_V": 0.057, "largest_force_left_eV_per_angstrom": 0.614, "dopants": {"In": {"effective_coordination_number": 4.17, "oxygen_bond_angstrom": 2.086, "share_of_its_oxygens_on_Si": 0.41, "share_of_its_oxygens_on_Hf": 0.53}, "Nb": {"effective_coordination_number": 4.94, "oxygen_bond_angstrom": 1.946, "share_of_its_oxygens_on_Si": 0.2, "share_of_its_oxygens_on_Hf": 0.75}}, "Si_O_Si_bridges": 43, "oxygens_on_one_Si": 10, "O_O_bonds": 0}, "structure_from_the_learned_potentials": {"cell_angstrom": [10.5, 10.5, 30.0], "elements": "O Si Si O O Si Si O O Si O O O O O O Si Si O O O O O Si O O O O O Si O O Si Si Si O O O O O Si O Si O O Si O Si O O O O O O Si Si Si O Si O Si O O O O O Si Si Si O O O O O Hf O O O O O Hf O Hf O Hf O O O O Hf O O O O O Hf O Hf Hf O Hf O O Hf Hf O O O O Hf O O Hf O O Hf Hf O Hf Hf O Hf Hf O O O Hf O O O O Hf O Hf O O Hf Hf O O O O O O In O Nb In O O O O O O Nb O O O O O O O Nb O Nb In In O", "tags": "100010010110110111110011000011111010011100101100100110011100101100100111222212212121221211222221122221211212112212211212111111212112211222111111111111111111111111111111", "positions_angstrom": [[1.103, 3.042, 10.996], [0.858, 0.258, 6.837], [0.683, 7.931, 6.489], [0.767, 7.976, 8.119], [9.733, 1.05, 11.46], [5.648, 7.048, 6.743], [1.409, 3.101, 6.902], [4.332, 5.898, 12.579], [6.904, 7.275, 5.691], [3.71, 1.308, 11.976], [1.241, 10.225, 12.258], [8.52, 2.298, 8.364], [4.746, 3.163, 14.694], [6.892, 10.264, 12.263], [2.857, 6.079, 8.209], [3.742, 10.179, 12.088], [2.723, 6.287, 12.45], [6.746, 1.383, 12.176], [7.913, 8.137, 10.93], [2.167, 8.89, 10.237], [10.346, 3.455, 6.644], [1.143, 9.414, 5.955], [2.714, 2.006, 13.069], [10.185, 10.026, 11.688], [4.306, 6.373, 6.088], [8.108, 4.556, 7.143], [7.948, 8.412, 7.776], [8.141, 2.042, 5.891], [9.594, 9.179, 12.892], [7.902, 2.806, 9.791], [5.196, 1.826, 12.273], [2.255, 6.102, 10.893], [5.396, 6.502, 11.504], [8.178, 8.204, 6.155], [6.622, 9.059, 11.22], [1.36, 10.481, 8.36], [1.685, 6.778, 5.961], [3.168, 1.607, 10.461], [6.237, 9.585, 9.735], [2.468, 7.887, 12.713], [8.206, 0.493, 6.445], [6.148, 6.028, 7.892], [5.759, 2.866, 15.859], [6.993, 0.261, 7.54], [1.979, 5.341, 13.502], [2.488, 9.216, 11.79], [1.627, 2.932, 8.489], [8.802, 3.104, 6.968], [10.154, 9.366, 10.209], [5.395, 8.51, 7.473], [6.852, 3.969, 9.394], [9.049, 3.418, 10.805], [4.716, 6.33, 10.047], [9.749, 0.4, 6.959], [2.838, 5.842, 6.615], [2.321, 2.885, 9.936], [8.236, 6.542, 10.882], [6.871, 5.835, 11.515], [6.639, 9.308, 8.208], [1.596, 1.596, 6.269], [10.192, 2.608, 11.609], [2.412, 4.269, 6.329], [5.469, 8.091, 11.797], [7.152, 1.689, 10.638], [9.667, 7.594, 5.966], [8.064, 9.692, 5.45], [3.285, 5.67, 9.706], [0.899, 9.18, 9.21], [7.376, 5.182, 8.46], [8.406, 6.05, 9.352], [9.582, 6.344, 11.726], [3.408, 4.072, 9.898], [4.391, 6.551, 22.739], [4.061, 8.3, 24.55], [2.913, 10.051, 24.124], [6.87, 4.801, 24.503], [8.232, 5.075, 20.059], [9.314, 8.304, 24.547], [6.913, 10.054, 22.544], [5.646, 0.074, 20.013], [0.249, 1.301, 23.017], [5.449, 2.615, 19.762], [5.506, 4.8, 23.025], [5.737, 4.735, 20.878], [2.916, 3.05, 24.121], [1.618, 4.806, 24.5], [8.84, 4.898, 13.914], [6.919, 6.545, 22.542], [3.393, 8.052, 17.343], [7.741, 10.038, 20.252], [4.389, 3.051, 22.731], [4.387, 10.054, 22.739], [9.64, 6.554, 22.734], [1.616, 1.301, 24.49], [9.313, 4.806, 24.55], [0.798, 10.053, 20.159], [0.302, 8.213, 20.912], [8.169, 6.551, 24.127], [5.504, 1.303, 23.028], [9.311, 1.297, 24.545], [8.167, 3.052, 24.132], [5.84, 7.858, 18.392], [1.663, 3.055, 22.537], [0.386, 2.317, 17.036], [1.127, 3.236, 20.319], [6.919, 3.051, 22.546], [7.719, 2.875, 18.441], [9.639, 3.055, 22.742], [0.565, 1.406, 20.903], [5.761, 1.248, 18.257], [9.633, 10.051, 22.729], [6.872, 8.301, 24.496], [2.3, 9.823, 17.247], [1.663, 10.048, 22.536], [1.668, 6.55, 22.537], [7.28, 3.189, 20.428], [8.466, 4.679, 17.934], [4.058, 1.305, 24.549], [6.401, 6.544, 20.11], [2.915, 6.55, 24.125], [3.665, 5.034, 17.373], [4.511, 9.08, 19.394], [9.727, 6.623, 20.364], [6.362, 5.29, 18.276], [0.305, 4.921, 20.93], [7.325, 10.475, 18.221], [0.254, 4.805, 23.022], [1.663, 2.725, 15.617], [1.62, 8.303, 24.494], [8.285, 6.21, 16.608], [5.18, 6.558, 15.584], [8.167, 10.05, 24.126], [6.87, 1.305, 24.504], [9.509, 7.27, 13.473], [8.065, 7.805, 20.276], [4.06, 4.797, 24.544], [0.253, 8.304, 23.019], [5.502, 8.302, 23.025], [8.745, 8.809, 16.085], [0.04, 3.455, 18.64], [7.984, 1.402, 20.811], [9.518, 10.017, 19.434], [1.19, 0.834, 18.139], [5.425, 8.15, 20.937], [8.17, 0.192, 16.394], [9.713, 1.313, 15.571], [9.883, 7.526, 16.762], [1.154, 1.083, 14.169], [2.924, 3.497, 19.621], [6.432, 1.368, 16.083], [7.615, 2.146, 13.336], [7.036, 3.866, 15.56], [9.945, 6.288, 18.41], [0.677, 8.6, 17.555], [4.616, 6.682, 17.331], [1.947, 10.251, 15.409], [0.117, 6.974, 15.169], [9.48, 3.719, 16.284], [10.335, 2.701, 13.261], [7.654, 7.364, 13.782], [4.235, 0.053, 17.783], [4.313, 6.156, 19.453], [4.508, 4.286, 19.009], [5.064, 3.0, 17.338], [8.792, 3.238, 14.522], [2.907, 3.775, 14.342], [6.998, 5.952, 15.017], [2.563, 9.411, 19.511]]}, "structure_after_r2SCAN": {"cell_angstrom": [10.5, 10.5, 30.0], "elements": "O Si Si O O Si Si O O Si O O O O O O Si Si O O O O O Si O O O O O Si O O Si Si Si O O O O O Si O Si O O Si O Si O O O O O O Si Si Si O Si O Si O O O O O Si Si Si O O O O O Hf O O O O O Hf O Hf O Hf O O O O Hf O O O O O Hf O Hf Hf O Hf O O Hf Hf O O O O Hf O O Hf O O Hf Hf O Hf Hf O Hf Hf O O O Hf O O O O Hf O Hf O O Hf Hf O O O O O O In O Nb In O O O O O O Nb O O O O O O O Nb O Nb In In O", "tags": "100010010110110111110011000011111010011100101100100110011100101100100111222212212121221211222221122221211212112212211212111111212112211222111111111111111111111111111111", "positions_angstrom": [[1.087, 3.203, 11.011], [0.858, 0.258, 6.837], [0.683, 7.931, 6.489], [0.767, 7.976, 8.119], [9.839, 1.132, 11.304], [5.648, 7.048, 6.743], [1.409, 3.101, 6.902], [4.316, 5.858, 12.552], [6.904, 7.275, 5.691], [3.598, 1.295, 11.979], [1.154, 10.11, 12.246], [8.52, 2.298, 8.364], [4.724, 3.345, 14.493], [6.704, 10.241, 12.233], [2.857, 6.079, 8.209], [3.65, 10.166, 12.116], [2.691, 6.204, 12.497], [6.611, 1.349, 12.103], [7.799, 8.149, 10.896], [2.147, 8.848, 10.235], [10.346, 3.455, 6.644], [1.143, 9.414, 5.955], [2.67, 1.977, 13.117], [10.119, 10.08, 11.616], [4.306, 6.373, 6.088], [8.108, 4.556, 7.143], [7.948, 8.412, 7.776], [8.141, 2.042, 5.891], [9.314, 9.446, 12.838], [7.894, 2.809, 9.786], [5.09, 1.853, 12.121], [2.229, 6.019, 10.924], [5.329, 6.49, 11.462], [8.178, 8.204, 6.155], [6.494, 9.049, 11.176], [1.36, 10.481, 8.36], [1.685, 6.778, 5.961], [3.004, 1.564, 10.476], [6.169, 9.623, 9.701], [2.458, 7.821, 12.712], [8.206, 0.493, 6.445], [6.148, 6.028, 7.892], [5.509, 2.677, 15.714], [6.993, 0.261, 7.54], [1.995, 5.296, 13.598], [2.443, 9.148, 11.8], [1.627, 2.932, 8.489], [8.802, 3.104, 6.968], [10.117, 9.349, 10.172], [5.395, 8.51, 7.473], [6.852, 3.969, 9.394], [9.007, 3.479, 10.796], [4.672, 6.311, 10.004], [9.749, 0.4, 6.959], [2.838, 5.842, 6.615], [2.285, 2.909, 9.949], [8.175, 6.56, 10.924], [6.799, 5.83, 11.474], [6.639, 9.308, 8.208], [1.596, 1.596, 6.269], [10.182, 2.698, 11.57], [2.412, 4.269, 6.329], [5.324, 8.087, 11.703], [7.177, 1.659, 10.616], [9.667, 7.594, 5.966], [8.064, 9.692, 5.45], [3.249, 5.638, 9.71], [0.899, 9.18, 9.21], [7.376, 5.182, 8.46], [8.4, 6.035, 9.4], [9.413, 6.504, 11.948], [3.426, 4.038, 9.876], [3.653, 6.129, 22.463], [3.323, 7.879, 24.274], [2.174, 9.629, 23.848], [6.132, 4.379, 24.228], [7.537, 4.713, 19.787], [8.576, 7.882, 24.271], [6.174, 9.632, 22.268], [5.05, -0.316, 19.698], [-0.489, 0.879, 22.742], [4.815, 2.218, 19.455], [4.767, 4.378, 22.75], [5.022, 4.32, 20.565], [2.177, 2.629, 23.846], [0.88, 4.384, 24.224], [8.179, 4.755, 13.733], [6.18, 6.123, 22.266], [2.861, 7.733, 17.169], [7.1, 9.634, 19.97], [3.65, 2.629, 22.455], [3.649, 9.632, 22.464], [8.902, 6.133, 22.458], [0.878, 0.879, 24.214], [8.575, 4.384, 24.274], [0.131, 9.62, 19.838], [-0.395, 7.817, 20.631], [7.43, 6.13, 23.851], [4.766, 0.881, 22.753], [8.573, 0.875, 24.27], [7.429, 2.63, 23.856], [5.262, 7.469, 18.18], [0.925, 2.633, 22.262], [-0.018, 2.077, 16.886], [0.496, 2.793, 20.105], [6.181, 2.63, 22.27], [7.108, 2.526, 18.189], [8.901, 2.633, 22.466], [-0.12, 0.965, 20.627], [5.174, 0.857, 17.928], [8.895, 9.629, 22.453], [6.134, 7.879, 24.22], [1.718, 9.491, 17.058], [0.925, 9.626, 22.261], [0.93, 6.129, 22.262], [6.639, 2.795, 20.159], [7.872, 4.322, 17.622], [3.32, 0.884, 24.274], [5.749, 6.146, 19.857], [2.177, 6.128, 23.849], [3.062, 4.684, 16.88], [3.889, 8.707, 19.126], [9.063, 6.188, 20.145], [5.698, 4.938, 17.98], [-0.393, 4.464, 20.679], [6.682, 10.027, 17.889], [-0.484, 4.383, 22.747], [1.424, 2.515, 15.6], [0.882, 7.881, 24.218], [7.701, 6.098, 16.471], [4.732, 6.257, 15.361], [7.429, 9.629, 23.85], [6.131, 0.884, 24.229], [9.082, 7.618, 13.596], [7.402, 7.408, 20.047], [3.322, 4.375, 24.269], [-0.485, 7.883, 22.743], [4.763, 7.88, 22.75], [8.612, 8.648, 15.696], [-0.675, 3.011, 18.503], [7.334, 1.004, 20.519], [8.838, 9.643, 19.092], [0.628, 0.501, 17.943], [4.686, 7.715, 20.666], [7.759, -0.066, 16.223], [9.216, 1.227, 15.558], [9.398, 7.194, 16.664], [1.121, 1.05, 14.049], [2.24, 3.12, 19.21], [5.982, 1.106, 15.839], [7.44, 2.028, 13.319], [6.866, 3.624, 15.752], [9.396, 5.878, 18.216], [0.142, 8.27, 17.599], [4.088, 6.347, 17.068], [1.314, 9.976, 15.247], [-0.323, 6.663, 15.106], [9.323, 3.733, 16.091], [10.191, 2.739, 13.233], [7.22, 7.386, 13.718], [3.621, -0.264, 17.478], [3.617, 5.706, 19.076], [3.884, 3.855, 18.676], [4.512, 2.662, 17.039], [8.607, 3.162, 14.4], [2.787, 3.864, 14.785], [6.573, 5.739, 14.728], [2.004, 9.169, 19.332]]}, "run_times": ["melt and quench of 2 cells with the learned potential PET-MAD, 64 runs (168 atoms): 4,223 to 6,777 s each on 4 vCPUs (AMD EPYC).", "r²SCAN relaxation, 127 runs (168 atoms): 143 to 1,041 s each on 16 vCPUs (AMD EPYC, Intel Xeon).", "HSE06 single point, 4 runs (168 atoms): 606 to 761 s each on 16 vCPUs (AMD EPYC, Intel Xeon)."]}